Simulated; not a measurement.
{"formula": "Ni2VGa", "space_group": "P4/mmm", "property": "plasma frequency and Fermi velocity", "method": {"name": "r²SCAN", "program": "The DFT code and BoltzTraP2 26.3.1", "known_error": "In our tests on 28 metals, its plasma frequencies missed the measured ones by 13% in the median and were mostly too high, most of all in the magnets Fe and FeSn, at 1.7 and 2.6 times the measured."}, "notes": ["BoltzTraP2 interpolated the bands from 360 irreducible k-points. The sums over the Fermi surface are at 300 K, without spin–orbit coupling. The plasma frequency is Drude's, unscreened. All electrons are taken to have one mean free path λ, which isn't calculated. Correlations that make electrons heavier are left out.", "These are the figures of the magnetic order that is given, and can change much with that order.", "The remaining notes are on the crystal's structure and ground state.", "r²SCAN can give a metal moments that are too large, or that the real one lacks, and can choose the wrong order."], "caution": "The crystal's structure or ground state is in some doubt; see the notes after the results.", "values": {"plasma_frequency_eV": 4.26, "rms_fermi_velocity_1e5_m_per_s": 4.23, "resistivity_times_mean_free_path_1e-16_ohm_m2": 12.9, "lowest_plasma_frequency_eV": 4.1, "highest_plasma_frequency_eV": 4.58, "resistivity_times_mean_free_path_along_best_axis_1e-16_ohm_m2": 12.3, "resistivity_times_mean_free_path_along_worst_axis_1e-16_ohm_m2": 13.2, "spin_polarisation_of_current_percent": 47}, "structure": {"cell": {"a": 2.703, "c": 6.59}, "sites": [["Ni", "2g", 0, 0, 0.2588], ["V", "1c", 0.5, 0.5, 0], ["Ga", "1d", 0.5, 0.5, 0.5]], "relaxed_in": "r²SCAN", "starting_structure": "a calculated one from the Alexandria database"}, "ground_state": {"method": "r²SCAN", "program": "dft", "energy_above_hull_meV_per_atom": 55, "magnetic_order": "ferromagnetic"}, "notes_on_the_results": {"notes": ["The plasma frequency is 4.10 eV in the ab plane and 4.58 along c, with a root mean square of 4.26.", "The resistivity times λ is 13.2 × 10⁻¹⁶ Ω m² in the ab plane and 12.3 along c, with a harmonic mean of 12.9.", "The mean plasma frequency is 3.65 eV for the majority spin and 2.20 eV for the minority spin, which add in squares. In these sums the two spins have 0.32 and 0.15 states per eV and atom, with root-mean-square velocities of 4.41 and 3.82 × 10⁵ m/s. With one relaxation time, the current's spin polarisation is 47%, in favour of the majority spin.", "The remaining notes are on the crystal's structure and ground state.", "Another structure of this formula, one built by analogy with a form of Ni₂MnGa, in space group I4/mmm, lies 44 meV per atom below the crystal.", "Another structure of this formula, a measured one (COD 1522462) in space group Fm-3m, lies 40 meV per atom below the crystal."]}, "run_times": {"this_property": ["r²SCAN single point with band energies (4 atoms, 4,332 k-points, bands at 147 k-points, spin-polarised): 44 s on 4 vCPUs (Intel Xeon).", "r²SCAN single point with band energies, 2 runs (4 atoms, 4,332 k-points, spin-polarised): 8 s (bands at 360 k-points) and 22 s (bands at 320 k-points) on 16 vCPUs.", "BoltzTraP2, band interpolation and Boltzmann transport, 2 runs (4 atoms, 10 bands): 13 s (147 irreducible k-points) and 17 s (360 irreducible k-points) on 4 vCPUs (Intel Xeon).", "Together these used 13 vCPU-minutes."]}}